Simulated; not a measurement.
{"formula": "Sr4Zn2In", "space_group": "R-3m", "property": "orbital make-up of the electronic states", "method": {"name": "r²SCAN, with Löwdin's projections of the states", "program": "our DFT code", "known_error": "In our tests on 61 crystals, our DFT code and VASP agreed within 0.05 eV on a centre and 1 point on a share nine times in ten, but another choice of orbitals often changes a share by 10 to 60% of itself, and typically moves a centre by 0.1 eV, or by 0.3 for an early metal's d and 0.7 for a metal's p."}, "notes": ["Our DFT code projects the states on free atoms' orbitals, made orthogonal by Löwdin's method, and our own script averages over energy, so counts and shares are approximate.", "A shell's centre is the mean energy of the middle 80% of its filled states, over all its element's atoms, and its marks are the means around their 10% and 90% points. Its count includes its share of the bonds, so a formally empty shell has one too.", "In our tests against measurement (in arXiv:1505.05245 and arXiv:2007.11150), r²SCAN put the d states of Zn and Cd 1.6 to 3.2 eV too high.", "Energies are from the Fermi level, and states are counted down to −17 eV. A shell may have gaps between its marks, so its centre is a mean and needn't be a level. Weight in a distant band can pull a mark far out, and the centre too.", "Densities of states are of both spins, and are converged to about 5%, except beside narrow peaks and in dips. Those at the Fermi level are averaged over about 0.1 eV, so beside a steep edge they take in its tail.", "The rest of the states lies in shells that aren't named, such as most elements' outer s, or in no orbital, as between the atoms. Most metals' empty p shells aren't projected on, so their neighbours' counts and shares take in part of that weight.", "The empty d shell of Sr is projected on for the shares, and not for the counts.", "The d shell of Sr is wide enough to take in part of the neighbours' states, so its weight at the Fermi level can be too high.", "These states are calculated without spin–orbit coupling, which would split In 5p."], "values": {"filled_shells": {"Zn 3d": {"electrons_per_atom": 10.0, "centre_eV": -7.35, "lower_mark_eV": -7.4, "upper_mark_eV": -7.3}, "In 5s": {"electrons_per_atom": 1.7, "centre_eV": -5.15, "lower_mark_eV": -6.1, "upper_mark_eV": -2.9}, "In 5p": {"electrons_per_atom": 3.5, "centre_eV": -1.14, "lower_mark_eV": -3.1, "upper_mark_eV": -0.5}}, "states_at_the_fermi_level_per_eV_per_atom": 0.78, "mean_states_per_eV_per_atom_in_ranges_from_the_fermi_level": {"−1.5 to 0 eV": 0.67, "−0.3 to 0 eV": 0.54, "0 to 0.3 eV": 0.8, "0 to 1.5 eV": 0.73}, "shares_at_the_fermi_level_percent": {"Sr 4d": 67, "In 5p": 5, "In 5s": 1, "the rest": 26}, "states_at_the_fermi_level_per_eV_per_atom_of_its_element": {"Sr 4d": 0.92, "Zn 3d": 0.004, "In 5s": 0.073, "In 5p": 0.27}}, "structure": {"cell": {"a": 5.571, "c": 27.289}, "sites": [["Sr", "6c", 0, 0, 0.1256], ["Sr", "6c", 0, 0, 0.3773], ["Zn", "6c", 0, 0, 0.2523], ["In", "3a", 0, 0, 0]], "relaxed_in": "r²SCAN", "starting_structure": "a calculated one from the Alexandria database"}, "ground_state": {"method": "r²SCAN", "program": "our DFT code", "energy_above_hull_meV_per_atom": 79, "magnetic_order": "none"}, "notes_on_the_results": {"notes": ["Within 1.5 eV of the Fermi level the density of states, per eV and atom and averaged over about 0.1 eV, is highest (1.05) at −0.85 eV. It stays above half of that from −1.48 to −0.43 eV. Within 1.5 eV of the Fermi level it is lowest (0.32) at −0.30 eV."]}, "run_times": {"this_property": ["Our DFT code, r²SCAN single point with density of states, 2 runs (7 atoms, 8×8×8 k-mesh, 14×14×14 k-mesh for the density of states): 26 s each on 16 vCPUs (AMD EPYC).", "Of these, the runs added for the analysis of the shells (methods run: r²SCAN) used 6.9 vCPU-minutes.", "Of these, the runs added for the analysis of the Fermi level (methods run: r²SCAN) used 6.9 vCPU-minutes.", "A calculation may also rest on runs that weren't added for it."]}}